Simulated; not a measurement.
{"formula": "Pb5Zr4TiO15", "space_group": "Cm", "property": "point defect", "of": {"defect": "Nb on Ti's site"}, "method": {"name": "HSE06 supercell at one k-point, with the atoms held where r²SCAN left them after a search in PBEsol, and corrected for its size", "program": "VASP 6.6.1, with our DFT code for the band gap and the permittivities, and pydefect 0.10.1 for the correction", "known_error": "Twenty donors' levels were 0.13 eV from measured ones on average, but the eight deeper than 0.1 eV were 0.3 off and the worst 1.2."}, "notes": ["Charges from +1 to −1 were calculated, in a supercell of 125 atoms whose images lie 9.3 Å apart. There, at one mean-value k-point, away from Γ, VASP relaxed twelve defect structures with PBEsol, and then, with r²SCAN, the best at each charge that the defect held. A relaxation stops, often at its first step in the second functional, once it is predicted to gain under 4 meV more in the first or 8 meV in the second, and that gain is counted. One that runs out of steps may have up to 50 meV left. The size correction (after Kumagai and Oba) uses a static permittivity of 22 to 62 by axis.", "Only the nearest neighbours are listed, so longer bonds may be left out.", "In such a compound of Pb and Ti, HSE06's gap may be too wide as well as too narrow, and the levels' depths err with it.", "The remaining notes are on the crystal's structure and ground state.", "In a wide-gap oxide of Ti, V, Nb, Ta, Mo or W, the gap in r²SCAN is typically 0 to 15% below the measured edge of absorption, by our tests.", "With spin–orbit coupling a gap in r²SCAN is usually too narrow, so it needn't be nearer the real one than the gap without."], "caution": "Some of these results are doubtful; see the notes after them.", "structure": {"cell": {"a": 5.959, "b": 5.865, "c": 20.567, "beta": 90.74}, "sites": [["Pb", "2a", 0, 0, 0], ["Pb", "2a", 0.0004, 0, 0.204], ["Pb", "2a", -0.0019, 0, 0.7963], ["Pb", "2a", -0.0017, 0, 0.408], ["Pb", "2a", 0.9945, 0, 0.5936], ["Zr", "2a", 0.4425, 0, 0.704], ["Zr", "2a", 0.4457, 0, 0.315], ["Zr", "2a", 0.4443, 0, 0.9077], ["Zr", "2a", 0.4455, 0, 0.1115], ["Ti", "2a", 0.468, 0, 0.5099], ["O", "2a", 0.3956, 0, 0.6049], ["O", "2a", 0.4003, 0, 0.0126], ["O", "2a", 0.4, 0, 0.421], ["O", "2a", 0.3993, 0, 0.8088], ["O", "2a", 0.402, 0, 0.2165], ["O", "4b", 0.1554, 0.2525, 0.5147], ["O", "4b", 0.1613, 0.2368, 0.7122], ["O", "4b", 0.1637, 0.2364, 0.1196], ["O", "4b", 0.1655, 0.2375, 0.3231], ["O", "4b", 0.1624, 0.2363, 0.9157]], "relaxed_in": "r²SCAN", "starting_structure": "a calculated one from the Materials Project"}, "values": {"host_band_gap_eV": 3.99, "stable_charges": null, "transition_levels": [{"charges": "+1/0", "above_valence_band_eV": null, "below_conduction_band_eV": null}, {"charges": "0/-1", "above_valence_band_eV": null, "below_conduction_band_eV": null}]}, "ground_state": {"method": "r²SCAN", "program": "our DFT code", "energy_above_hull_meV_per_atom": 34, "magnetic_order": "none"}, "notes_on_the_results": {"notes": ["VASP then ran HSE06 on four of the defect's structures and on the perfect cell, with the atoms held. Those are the states that were stable in r²SCAN or might become so, with any other spin that lay lowest in PBEsol but that neither of the two could hold, and the hybrid hasn't tested any other charge. The valence-band top is the perfect cell's highest level, moved by r²SCAN's step from its k-point to the true top, and the gap of 4.0 eV is HSE06's by our DFT code. These values leave out spin–orbit coupling, which narrows the ground state's gap by 0.20 eV.", "The study in r²SCAN has these doubts. An electron traps itself beside it by 0.80 eV, and in the perfect crystal by 0.76 eV, so the defect hardly binds it, and the energy and levels at a charge of 0 aren't counted. The hybrid ran only on its structures, so a level beside a charge of 0 isn't settled here either.", "As the Fermi level rises through the gap, the defect's charge seems to go from +1 to 0, then −1. (+1/0) isn't settled, and came out 3.41 eV above the valence-band top and 0.59 eV below the conduction-band bottom. (0/−1) isn't settled, and came out 3.97 eV above the valence-band top and 0.02 eV below the conduction-band bottom.", "Counting from the valence-band top, the study from r²SCAN's energies, in the same gap, has (+1/0) at 3.19 eV. That study's energy at a charge of 0 isn't plain r²SCAN's, whose self-interaction tends to spread a carrier. The trapped electron's energy is taken from its orbital, as calculated in the same structure without that carrier. Not all of that study's levels are settled.", "At a charge of +1, it has 6 O at 1.89 to 2.29 Å, where Ti had 6 O at 1.83 to 2.38 Å. At a charge of 0, with one unpaired electron and 78% of the atoms' spin on one Nb, it has 6 O at 1.91 to 2.30 Å, where Ti had 6 O at 1.83 to 2.38 Å. At a charge of −1, it has 5 O at 1.91 to 2.24 Å, where Ti had 5 O at 1.83 to 2.38 Å.", "With self-interaction taken out, the study in r²SCAN traps an electron 0.80 eV from the conduction-band bottom, at a charge of 0. Methods can differ by half an eV or more on such a carrier, even on one structure.", "Where Nb has a partly filled d or f shell, its levels are less sure, since its structures and spins come from semilocal functionals, and a hybrid too can misplace such a shell. At a charge of −1 the extra electrons spread widely from each of the search's usual starting structures that settled in PBEsol, whose conduction band lies too low. So four distorted starting structures were relaxed again at a k-point where that band lies 0.17 eV higher. The lowest structure that kept those electrons localised was relaxed in r²SCAN at the usual k-point, and kept them there too.", "No starting structure put a second electron into the first one's distortion, so a state with two may lie lower than any here, which would deepen its level or add one."]}, "run_times": {"this_property": ["Our DFT code, r²SCAN single point (25 atoms, 32 k-points): 38 s on 4 vCPUs (Intel Xeon Platinum 8259CL).", "Our DFT code, HSE06 single point with band energies (25 atoms, 25 k-points, bands at 4 k-points): 3.2 min on 16 vCPUs (AMD EPYC).", "Our DFT code, r²SCAN single point with band energies (25 atoms, 50 k-points, bands at 4 k-points): 32 s on 4 vCPUs (Intel Xeon 6975P-C).", "Our DFT code, r²SCAN DFPT Γ-point phonons, permittivity and Born charges with their ground state (25 atoms, 32 k-points, further k-points of its own for the field's response): 6.8 min on 4 vCPUs (Intel Xeon 6975P-C).", "pydefect, finite-size charge corrections, 21 runs: 2 to 9 s each on 4 vCPUs (AMD EPYC), summing to 90 s.", "Its runs, timed or not, include those on the perfect crystal, and the semilocal search for the defect's structures."]}}